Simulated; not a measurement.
{"formula": "CaAuAs", "space_group": "P6_3/mmc", "property": "optical response and colour of a metal", "method": {"name": "r²SCAN", "program": "dft", "known_error": "In our tests on 21 metals, its reflectance near 633 nm missed the measured one by 4 percentage points in the median, but by 19 to 28 in copper, TiN and AuAl₂, and in an earlier test by 38 in VN."}, "notes": ["The spectrum is that of independent particles, without local fields or spin–orbit coupling. The free electrons' damping isn't calculated, but taken as 0.1 eV. The transitions between bands are smeared by 0.1 eV, and their lifetimes, which would smooth peaks and dips, are left out.", "A reflectance is a flat surface's at normal incidence, and the colour is that of its mirror reflection in daylight. They and ε are means over polarisations. The film is free-standing and has that mean ε, and the sunlight is AM1.5G. The sphere is far smaller than the wavelength, and a value for a range is a mean over photon energy. The dip is the lowest clear local minimum from 390 to 750 nm, and its place is only rough.", "r²SCAN puts the filled d bands of Au too high, so any transitions from them begin too low, in a true metal by some tenths of an eV."], "caution": "Some of these results are doubtful; see the notes after them.", "structure": {"cell": {"a": 4.41, "c": 7.968}, "sites": [["Ca", "2a", 0, 0, 0], ["Au", "2c", "1/3", "2/3", 0.25], ["As", "2d", "1/3", "2/3", 0.75]], "relaxed_in": "r²SCAN", "starting_structure": "a calculated one from the Materials Project"}, "values": {"unscreened_plasma_energy_of_free_electrons_eV": null, "polarisation_of_plasmon_and_onset": "none, as they are those of the mean ε", "lowest_plasmon_eV": null, "interband_onset_eV": null, "reflectance_percent": {"450 nm": 44, "550 nm": 49, "633 nm": 49, "650 nm": 47}, "permittivity_at_633_nm": {"ε1": 21, "ε2": 19}, "dip_in_reflectance": {"wavelength_nm": 420, "reflectance_percent": 43}, "interband_ε2": {"0.5 eV": 8.4, "0.75 eV": 10, "1 eV": 10, "1.25 eV": 8.3, "1.5 eV": 6.4, "2 eV": 20, "3 eV": 15, "5 eV": 7.2}, "colour_CIELAB": {"L*": 75, "a*": -1, "b*": 5, "C*": 5}, "sunlight_absorbed_by_an_opaque_piece_percent": 57, "daylight_through_a_10_nm_film_percent": 22, "width_of_hyperbolic_range_eV": 0.0, "absorption_of_a_small_sphere_in_water_um2_per_um3": {"400 to 700 nm": 11, "700 to 1350 nm": 2.8}, "mean_interband_ε2_from_800_to_2500_nm": 9.0}, "ground_state": {"method": "r²SCAN", "program": "dft", "energy_above_hull_meV_per_atom": 0, "magnetic_order": "none"}, "notes_on_the_results": {"notes": ["In this method it is a semimetal, whose few free carriers depend on how the Fermi level is smeared. Their plasma energy comes out about 1.5 eV (1.7 across c and 0.5 along c), which is too rough to count as a value, and the plasmon gets none either.", "Up to 8 eV, the mean ε₂ of the transitions between bands has local peaks of 10 at 0.9 eV and 21 at 2.1 eV. It is already over 1 at 0.3 eV, the lowest energy that is looked at, so no onset is given.", "At 633 nm, depending on the polarisation, it reflects 46% across c and 55% along c, a contrast of 9 points.", "The absorption of a small sphere of it in water has no strong, clear peak between 0.5 and 5 eV, but rises to 50 μm² per μm³ by 5 eV. The sphere's plasmon needs ε₁ near −3.5 and a small ε₂.", "From 4.44 eV to 8 eV, the highest that is looked at, ε₁ is negative for one polarisation and positive for another, and that is the widest of several such stretches. But to count as hyperbolic it has to be larger in size than ε₂ in both, and no such range is 0.05 eV wide. Within that stretch it comes nearest at 5.20 eV, where ε is −3.0 + 6.8i across c and 4.7 + 4.7i along c."]}, "run_times": {"this_property": ["r²SCAN single point with independent-particle optics (6 atoms, 600 k-points, 49 empty bands): 7.1 min on 4 vCPUs (AMD EPYC)."]}}